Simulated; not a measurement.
{"formula": "CaAuGa6", "space_group": "P4/mmm", "property": "surface energy and work function", "of": {"face": "(1 0 1)", "terminations": ["Ga, with Ga at 0.55 Å and Ga at 0.66 Å beneath it as cut", "Ca, with Ga at 0.69 Å beneath it as cut"]}, "method": {"name": "r²SCAN on a slab", "program": "dft", "known_error": "In our r²SCAN tests, work functions were 0.2 eV too low on average and up to 0.7 (37 faces of 16 crystals), and five elements' mean surface energies within 21% of measurement; compounds' are untested."}, "notes": ["The surface stress is rough: in our test on one face of a metal, it went from 0.8 to 1.9 N/m with the mesh and the thickness.", "The cut breaks 19.8 Ca–Ga (3.34 to 3.39 Å), 17.3 Ga–Ga (2.59 to 3.11 Å) and 5.0 Au–Ga (2.63 Å) bonds per nm², for the two new faces together.", "The slab's two sides differ, so its energy and stress are their means, and any pair of numbers is in the order of the terminations.", "The slab is bare and stoichiometric. A learned potential (PET-OMat) chose its cut and starting positions, from which r²SCAN relaxed it, with its middle held. A reconstruction may have been missed, and no other thickness was tried.", "The values leave out spin–orbit coupling."], "structure": {"cell": {"a": 4.401, "c": 8.055}, "sites": [["Ca", "1a", 0, 0, 0], ["Au", "1b", 0, 0, 0.5], ["Ga", "2h", 0.5, 0.5, 0.151], ["Ga", "4i", 0, 0.5, 0.3209]], "relaxed_in": "r²SCAN", "starting_structure": "a calculated one from the Open Quantum Materials Database", "slab": {"atoms": 24, "thickness_A": 11.6, "surface_cell": {"a": 4.4, "b": 9.18, "gamma": 90.0}}}, "values": {"mean_surface_energy_J_per_m2": 0.79, "work_function_eV": [4.42, 3.12], "mean_tensile_surface_stress_averaged_over_directions_N_per_m": 1.3, "outer_atoms_move_out_from_slab_middle_A": [{"Ga": -0.04}, {"Ca": -0.43}]}, "ground_state": {"method": "r²SCAN", "program": "dft", "energy_above_hull_meV_per_atom": 8, "magnetic_order": "none"}, "notes_on_the_results": {"notes": ["Another cut of this face gives 0.77 J/m²."]}, "run_times": {"this_property": ["The learned potential PET-OMat, first guess at the structure, which DFT may not use (8 atoms): 7 s on 4 vCPUs (AMD EPYC).", "The learned potential PET-OMat, screening and relaxations of candidate slabs, 3 runs (at most 112 atoms): from 60 s (1 face) to 5.1 min (12 faces) on 16 vCPUs (Intel Xeon), summing to 7.4 min.", "r²SCAN relaxation in a fixed cell, 5 runs (cell with vacuum): from 12 s (16 atoms, 81 k-points, 4 steps) to 90 s (48 atoms, 18 k-points, 7 steps) on 16 vCPUs, summing to 4.1 min.", "r²SCAN single point, 7 runs: from 15 s (16 atoms, 169 k-points, cell with vacuum) to 57 s (16 atoms, 663 k-points) on 16 vCPUs, summing to 4.4 min.", "r²SCAN single point, 3 runs (8 atoms): from 34 s (1,521 k-points) to 80 s (1,326 k-points) on 4 vCPUs (Intel Xeon), summing to 2.8 min.", "Together these used 4.4 vCPU-hours.", "These runs were for 5 cuts of its faces together."]}}